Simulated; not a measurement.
{"formula": "ErRhGe", "space_group": "Pnma", "property": "optical response and colour of a metal", "method": {"name": "r²SCAN", "program": "our DFT code", "known_error": "In our tests on 21 metals, its reflectance near 633 nm missed the measured one by 4 percentage points in the median, but by 19 to 28 in copper, TiN and AuAl₂, and in an earlier test by 38 in VN."}, "notes": ["The spectrum is that of independent particles, without local fields or spin–orbit coupling. The free electrons' damping isn't calculated, but taken as 0.1 eV. The transitions between bands are smeared by 0.1 eV, and their lifetimes, which would smooth peaks and dips, are left out.", "A reflectance is a flat surface's at normal incidence, and the colour is that of its mirror reflection in daylight. They and ε are means over polarisations. The film is free-standing and has that mean ε, and the sunlight is AM1.5G. The sphere is far smaller than the wavelength, and a value for a range is a mean over photon energy. The dip is the lowest clear local minimum from 390 to 750 nm, and its place is only rough.", "The 4f electrons of Er are held in the core, so every transition from or to them is missing.", "The lowest plasmon is taken as the first energy at which ε₁ rises through zero with an ε₂ under 2, or under 5 if that zero is sharp. The strongest peak of energy loss can lie far higher. Over 8 eV ε₁ often grazes zero, so the plasmon can be many eV wide, and another zero could have counted. Its energy hasn't been tested against measurement.", "The remaining notes are on the crystal's structure and ground state.", "Er is calculated as trivalent, with its 4f electrons held in the core, so their moment and levels are left out. Its PAW file is pslibrary's, regenerated with an added f projector that was set by agreement with VASP."], "values": {"unscreened_plasma_energy_of_free_electrons_eV": 3.08, "least_unscreened_plasma_energy_over_polarisations_eV": 2.6, "polarisation_of_plasmon_and_onset": "along b", "lowest_plasmon_eV": 16.38, "interband_onset_eV": null, "reflectance_percent": {"450 nm": 43, "550 nm": 46, "633 nm": 42, "650 nm": 42}, "permittivity_at_633_nm": {"ε1": 5.4, "ε2": 13}, "dip_in_reflectance": {"wavelength_nm": 630, "reflectance_percent": 42}, "interband_ε2": {"0.5 eV": 38, "0.75 eV": 34, "1 eV": 29, "1.25 eV": 24, "1.5 eV": 19, "2 eV": 13, "3 eV": 12, "5 eV": 8.1}, "colour_CIELAB": {"L*": 73, "a*": -4, "b*": 2, "C*": 5}, "sunlight_absorbed_by_an_opaque_piece_percent": 50, "daylight_through_a_10_nm_film_percent": 29, "width_of_hyperbolic_range_eV": 0.0, "absorption_of_a_small_sphere_in_water_um2_per_um3": {"400 to 700 nm": 15, "700 to 1350 nm": 6.6}, "mean_interband_ε2_from_800_to_2500_nm": 28}, "structure": {"cell": {"a": 6.843, "b": 4.263, "c": 7.486}, "sites": [["Er", "4c", 0.0032, 0.25, 0.1966], ["Rh", "4c", 0.1552, 0.25, 0.5674], ["Ge", "4c", 0.2872, 0.25, 0.8946]], "relaxed_in": "r²SCAN", "starting_structure": "a calculated one from the Materials Project"}, "ground_state": {"method": "r²SCAN", "program": "our DFT code", "energy_above_hull_meV_per_atom": 0, "magnetic_order_without_4f_moments": "none"}, "notes_on_the_results": {"notes": ["The free electrons' plasma energy is 3.08 eV (2.6 along a, 3.6 along b and 3.0 along c). The plasmon is given for light polarised along b, where the crystal conducts best. That polarisation's ε₁ first rises through zero at 0.67 eV, but with an ε₂ of 25 that is too damped to count as a plasmon. The lowest zero that is sharp, or has little loss, is the plasmon at 16.38 eV.", "Up to 8 eV, the mean ε₂ of the transitions between bands has a local peak of 38 at 0.5 eV. For light polarised along b, the ε₂ of the transitions between bands is already over 1 at 0.3 eV, the lowest energy that is looked at, so no onset is given. A clear window, in which it stays under 1 just above the plasmon, is looked for only where the plasmon lies under 5 eV.", "The absorption of a small sphere of it in water has no strong, clear peak between 0.5 and 5 eV, but rises to 49 μm² per μm³ by 5 eV. The sphere's plasmon needs ε₁ near −3.5 and a small ε₂.", "From 0.79 eV to 1.68 eV, ε₁ is negative for one polarisation and positive for another, and that is the widest of several such stretches. But to count as hyperbolic it has to be larger in size than ε₂ in both, and no such range is 0.05 eV wide. Within that stretch it comes nearest at 1.12 eV, where ε is 4.5 + 28i along a, 4.7 + 22i along b and −3.4 + 28i along c."]}, "run_times": {"this_property": ["Our DFT code, r²SCAN single point with independent-particle optics (12 atoms, 280 k-points, 104 empty bands): 56 min on 4 vCPUs (AMD EPYC)."]}}